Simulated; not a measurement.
{"formula": "C9H6OS", "space_group": "Pc", "property": "relaxed structure and formation energy", "method": {"name": "r²SCAN+rVV10", "program": "dft", "known_error": "On molecular and organic crystals with hydrogen in our tests, none with a Hubbard U, it put 14 formation energies 0.1 eV per atom below their measured enthalpies, and made volumes 5% too small, on average. Its competing phases and elements may have used any of our builds. Put on one zero, their energies agreed within 0.13 meV per atom in nine of ten, but about one magnetic run in fifty ended in another state."}, "notes": ["The hull is built from a list of measured and predicted phases of these elements, in the same method. Most of those were relaxed by a learned potential and then loosely by DFT, which in a few left the potential's cell as it was.", "The formation energy leaves out zero-point energy, which matters with so much hydrogen.", "The cohesive energy is relative to free atoms, and not to free molecules.", "An organic compound can lie far above the hull and still keep, since its bonds change only over high barriers.", "The groups are judged by their atoms' distances, and leave out bonds to metals.", "A label such as C1 counts that element's sites, in the structure's order.", "The formation energy is relative to graphite, H₂ molecules, O₂ molecules and orthorhombic S₈.", "Our list of phases has no other structure of this formula, so none was compared.", "In a crystal of molecules, the gap in r²SCAN+rVV10 was typically 35 to 45% narrower than by G₀W₀ in our tests."], "values": {"formation_energy_eV_per_atom": -0.068, "energy_above_hull_meV_per_atom": 196, "cohesive_energy_eV_per_atom": 5.32, "band_gap_eV": 2.88, "gap_is_direct": true, "least_direct_gap_eV": 2.88, "density_g_per_cm3": 1.54, "volume_Å3_per_atom": 10.32, "magnetic_order": "none", "covalent_groups_of_non_metals_per_formula_unit": {"C9H6OS": 1}, "dimensions_of_bonding": 0, "is_polar": true, "nearest_neighbours_Å": {"C–H": 1.08, "C–O": 1.23, "C–C": 1.36, "C–S": 1.74}, "neighbours": {"C1": "1 O at 1.23 Å, 1 C at 1.44 Å (O–C–C 125°) and 1 S at 1.78 Å", "C2, C4, C5, C7, C8 and C9": "1 H at 1.08 to 1.09 Å and 2 C at 1.36 to 1.44 Å (C–C–C 120 to 126°)", "C3": "2 C at 1.40 and 1.41 Å (121° apart) and 1 S at 1.74 Å", "C6": "3 C (2 at 1.41 and 1 at 1.43 Å)", "H1, H2, H3, H4, H5 and H6": "1 C at 1.08 to 1.09 Å", "O": "1 C at 1.23 Å", "S": "2 C at 1.74 and 1.78 Å (106° apart)"}, "lowest_mixture_of_other_formulas": [{"formula": "C", "share_of_atoms": 0.471}, {"formula": "CH4", "space_group": "I-43m", "share_of_atoms": 0.294, "formation_energy_eV_per_atom": -0.258, "structure_is_from": "the Materials Project"}, {"formula": "H2O", "space_group": "R-3", "share_of_atoms": 0.176, "formation_energy_eV_per_atom": -1.067, "structure_is_from": "the Materials Project"}, {"formula": "S", "share_of_atoms": 0.059}], "energy_above_that_mixture_meV_per_atom": 196}, "measured": ["Measured at an unlisted temperature: a = 3.890 Å, b = 8.435 Å, c = 11.457 Å and β = 96.53° (Acta Crystallographica E, 2002; COD 2201049). The relaxed volume is 6.1% smaller. In the measured cell, the relaxed fractional coordinates put every atom but H within 0.11 Å of its measured place, and every H within 0.23 Å. A measured place of H is often rough, above all where it was found with X-rays, which hardly see H and put it too near the atom that it is bonded to.", "Measured: volume 10.99 Å³/atom (293 K, diffraction)."], "structure": {"cell": {"a": 3.736, "b": 8.411, "c": 11.207, "beta": 94.91}, "sites": [["C", "2a", 0, 0.0178, 0], ["C", "2a", 0.1516, 0.0261, 0.1221], ["C", "2a", 0.2244, 0.301, 0.5269], ["C", "2a", 0.2637, 0.4576, 0.4891], ["C", "2a", 0.3121, 0.0954, 0.6858], ["C", "2a", 0.3527, 0.2544, 0.6436], ["C", "2a", 0.4318, 0.4317, 0.0662], ["C", "2a", 0.5218, 0.3695, 0.7203], ["C", "2a", 0.5596, 0.4757, 0.1823], ["H", "2a", 0.1298, 0.1421, 0.1633], ["H", "2a", 0.1628, 0.4923, 0.3993], ["H", "2a", 0.4199, 0.0729, 0.7774], ["H", "2a", 0.4682, 0.3115, 0.0348], ["H", "2a", 0.6234, 0.3322, 0.8095], ["H", "2a", 0.6904, 0.3881, 0.2423], ["O", "2a", 0.8565, 0.1286, 0.9431], ["S", "2a", 0.0204, 0.1678, 0.4238]], "relaxed_in": "r²SCAN+rVV10", "before_relaxation": {"source": "a measured one from the Crystallography Open Database", "space_group": "Pc", "cell": {"a": 3.89, "b": 8.435, "c": 11.457, "beta": 96.53}, "sites": [["C", "2a", 0, 0.0109, 0], ["C", "2a", 0.149, 0.02, 0.1196], ["C", "2a", 0.2359, 0.3008, 0.5269], ["C", "2a", 0.2825, 0.4545, 0.4899], ["C", "2a", 0.3072, 0.0962, 0.6815], ["C", "2a", 0.3584, 0.2541, 0.6407], ["C", "2a", 0.451, 0.438, 0.0642], ["C", "2a", 0.5296, 0.3674, 0.7151], ["C", "2a", 0.5766, 0.4823, 0.1784], ["H", "2a", 0.1331, 0.1168, 0.1575], ["H", "2a", 0.1982, 0.4846, 0.4139], ["H", "2a", 0.3934, 0.0735, 0.7588], ["H", "2a", 0.4825, 0.3348, 0.0388], ["H", "2a", 0.6132, 0.3389, 0.7915], ["H", "2a", 0.6921, 0.4089, 0.2292], ["O", "2a", 0.8523, 0.1185, 0.9448], ["S", "2a", 0.0239, 0.1707, 0.4253]]}}, "notes_on_the_results": {"notes": ["DFT reaches this structure both by itself and after a learned potential has taken the relaxation's first steps. No distortion of lower symmetry was looked for, except any that an order of spins or orbitals brings, so the crystal may be unstable against one.", "Its volume ends 6% smaller than in the measured structure from which it began. The calculation leaves out thermal and zero-point expansion.", "The strongest bonds, judged by their lengths, form separate C₉H₆OS groups, and the shortest contact between those is H–O at 2.39 Å. Between atoms other than H it is C–O at 3.36 Å.", "No moments survive from a start with parallel spins.", "The band gap is direct, at Γ."]}, "run_times": {"relaxation_and_ground_state": ["The learned potential PET-MAD, first guess at the structure, which DFT may not use (34 atoms): 23 s on 4 vCPUs (AMD EPYC).", "r²SCAN+rVV10 single point, 2 runs (34 atoms, 24 k-points, spin-polarised): 8 to 13 s each on 16 vCPUs (AMD EPYC).", "r²SCAN+rVV10 relaxation, 5 runs (34 atoms): from 8 s (24 k-points, 2 steps) to 23 s (24 k-points, 12 steps) on 16 vCPUs (AMD EPYC), summing to 81 s.", "r²SCAN+rVV10 single point with band energies, 2 runs (34 atoms, 24 k-points): 8 s (bands at 5 k-points) and 17 s (bands at 88 k-points) on 16 vCPUs (AMD EPYC).", "Together these used 35 vCPU-minutes."]}}